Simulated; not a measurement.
{"formula": "TiNi2Pd6", "space_group": "C2/m", "property": "relaxed structure and formation energy", "method": {"name": "r²SCAN", "program": "dft", "known_error": "On magnetic metals in our tests, it missed measured formation enthalpies by 0.08 eV per atom and volumes by 2% on average. Its competing phases and elements may have used any of our builds. Put on one zero, their energies agreed within 0.13 meV per atom in nine of ten, but about one magnetic run in fifty ended in another state."}, "notes": ["A learned potential took the relaxation's first steps, and DFT finished it. No distortion of lower symmetry was looked for, except any that an order of spins or orbitals brings, so the crystal may be unstable against one.", "The hull is built from a list of measured and predicted phases of these elements, in the same method. Most of those were relaxed by a learned potential and then loosely by DFT, which in a few left the potential's cell as it was.", "In our tests the cohesive energies of 22 transition metals missed by 0.4 eV per atom on average, and a compound carries its elements' errors in proportion.", "The states at the Fermi level are averaged over about 0.1 eV.", "A label such as Pd1 counts that element's sites, in the structure's order.", "The formation energy is relative to ω-Ti (lower in r²SCAN than its usual form), ferromagnetic fcc Ni and fcc Pd (ferromagnetic in r²SCAN, unlike the real metal; the moments lower that metal by about 10 meV per Pd atom).", "Our list of phases has no other structure of this formula, so none was compared.", "r²SCAN can give a metal moments that are too large, or that the real one lacks, and can choose the wrong order."], "caution": "Some of these results are doubtful; see the notes after them.", "structure": {"cell": {"a": 8.444, "b": 3.888, "c": 8.016, "beta": 106.43}, "sites": [["Ti", "2a", 0, 0, 0], ["Ni", "4i", 0.332, 0, 0.774], ["Pd", "4i", 0.0024, 0, 0.3199], ["Pd", "4i", 0.3335, 0, 0.4443], ["Pd", "4i", 0.3349, 0, 0.1057]], "relaxed_in": "r²SCAN", "before_relaxation": {"source": "a calculated one from the Alexandria database", "space_group": "C2/m", "cell": {"a": 8.544, "b": 3.916, "c": 8.11, "beta": 106.96}, "sites": [["Ti", "2a", 0, 0, 0], ["Ni", "4i", 0.3349, 0, 0.7804], ["Pd", "4i", 0.0004, 0, 0.3213], ["Pd", "4i", 0.3322, 0, 0.4441], ["Pd", "4i", 0.3341, 0, 0.1069]]}}, "values": {"formation_energy_eV_per_atom": -0.255, "energy_above_hull_meV_per_atom": 83, "cohesive_energy_eV_per_atom": 4.54, "band_gap_eV": 0.0, "states_at_fermi_level_per_eV_per_atom": 0.8, "unenhanced_sommerfeld_coefficient_mJ_per_K2_per_mol_of_atoms": 1.9, "density_g_per_cm3": 10.57, "volume_Å3_per_atom": 14.02, "magnetic_order": "ferromagnetic", "kind_of_order_is_decided_in_this_method": false, "net_moment_μB_per_formula_unit": 1.83, "dimensions_of_bonding": 3, "is_polar": false, "nearest_neighbours_Å": {"Ti–Pd": 2.56, "Ni–Pd": 2.63}, "neighbours": {"Ti": "8 Pd (2 at 2.56, 4 at 2.67 and 2 at 2.71 Å) and 4 Ni at 2.76 Å [cuboctahedron]", "Ni": "10 Pd at 2.63 to 2.73 Å and 2 Ti at 2.76 Å [cuboctahedron]", "Pd1": "1 Ti at 2.56 Å, 3 Ni (2 at 2.63 and 1 at 2.71 Å) and 8 Pd at 2.69 to 2.90 Å [cuboctahedron]", "Pd2": "3 Ni (1 at 2.65 and 2 at 2.72 Å) and 9 Pd at 2.69 to 2.79 Å [cuboctahedron]", "Pd3": "4 Ni (1 at 2.65, 1 at 2.70 and 2 at 2.73 Å), 3 Ti (2 at 2.67 and 1 at 2.71 Å) and 5 Pd (4 at 2.71 and 1 at 2.72 Å) [cuboctahedron]"}, "shortest_distances_of_other_pairs_Å": {"Ti–Ti": 3.89, "Ni–Ni": 3.89}, "lowest_mixture_of_other_formulas": [{"formula": "TiPd5", "space_group": "Cmmm", "share_of_atoms": 0.444, "formation_energy_eV_per_atom": -0.491, "structure_is_by_analogy": true}, {"formula": "TiPd8", "space_group": "I4/mmm", "share_of_atoms": 0.333, "formation_energy_eV_per_atom": -0.357, "structure_is_by_analogy": true}, {"formula": "Ni", "share_of_atoms": 0.222}], "energy_above_that_mixture_meV_per_atom": 83}, "notes_on_the_results": {"notes": ["The magnetic order is undecided, since the lowest states are too close to rank with confidence."]}, "run_times": {"relaxation_and_ground_state": ["The learned potential PET-OMat, first guess at the structure, which DFT may not use (9 atoms): 16 s on 4 vCPUs (AMD EPYC).", "r²SCAN single point, 2 runs (9 atoms): 20 s (288 k-points, light settings) and 26 s (72 k-points, spin-polarised) on 4 vCPUs (Intel Xeon).", "r²SCAN single point, 20 runs (spin-polarised): from 8 s (9 atoms, 320 k-points, light settings) to 2.4 min (18 atoms, 392 k-points) on 16 vCPUs, summing to 11 min.", "r²SCAN relaxation, 2 runs (spin-polarised): 21 s (9 atoms, 300 k-points, 5 steps) and 77 s (18 atoms, 392 k-points, 4 steps) on 16 vCPUs (AMD EPYC).", "r²SCAN single point with band energies (9 atoms, 784 k-points, bands at 548 k-points, spin-polarised): 1.8 min on 16 vCPUs (Intel Xeon).", "Together these used 4.0 vCPU-hours."]}}